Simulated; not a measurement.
{"formula": "AgTiF6", "space_group": "C2/m", "property": "altermagnetism and spin splitting", "method": {"name": "r²SCAN+rVV10", "program": "dft", "known_error": "Its classing of a given order agreed with a second analysis for all 137 antiferromagnets in our tests, so it is as sure as the calculated order and structure."}, "notes": ["In the calculated order, spins are opposed in all of the Ag–Ag pairs at 5.12 Å and in none at 5.66 Å. The real crystal's pattern can be another.", "The remaining notes are on the crystal's structure and ground state.", "Without a U, the gap in r²SCAN+rVV10 of a compound with moments on an open d shell can be several times too narrow.", "r²SCAN+rVV10 can choose the wrong magnetic order, or give one to a crystal that really has none."], "caution": "The crystal's structure or ground state is in some doubt; see the notes after the results.", "structure": {"cell": {"a": 8.528, "b": 5.664, "c": 5.111, "beta": 117.34}, "sites": [["Ag", "2a", 0, 0, 0], ["Ti", "2d", 0, 0.5, 0.5], ["F", "4i", 0.2787, 0, 0.474], ["F", "8j", 0.0759, 0.2642, 0.795]], "relaxed_in": "r²SCAN+rVV10", "starting_structure": "a calculated one from the Alexandria database"}, "values": {"is_altermagnet": false, "largest_spin_moment_within_a_sphere_μB": 0.62}, "ground_state": {"method": "r²SCAN+rVV10", "program": "dft", "energy_above_hull_meV_per_atom": 13, "magnetic_order": "antiferromagnetic"}, "notes_on_the_results": {"notes": ["It isn't an altermagnet, since a translation takes one spin's atoms to the other's, which makes the two spins' bands the same at every k-point. None of the orders that were searched is one.", "The remaining notes are on the crystal's structure and ground state.", "Another structure of this formula, a measured one (COD 1509334) in space group P-1, lies 13 meV per atom below the crystal."]}}